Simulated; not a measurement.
{"formula": "LaTiGe3", "space_group": "P6_3/mmc", "property": "Raman spectrum", "method": {"name": "harmonic modes at Γ, from force constants by perturbation theory in r²SCAN", "program": "The DFT code, with our own scripts for the modes and their symmetries", "known_error": "In our tests on 8 metals, half of 23 measured Raman lines were met within 2.1%, but three were 13 to 15% off."}, "notes": ["Only a few kinds of bond are examined in naming a mode's motion, so it may also stretch others.", "The lines' areas aren't calculated.", "The k-points can move a metal's low modes far: in our tests a denser mesh raised one by half in one metal, and made a large imaginary one real in another."], "caution": "Some of these results are doubtful; see the notes after them.", "values": {"lines_allowed_by_symmetry": 5, "strongest_line_cm-1": null, "strongest_line_percent_of_area": null, "strongest_line_efficiency_1e-9_per_cm_per_sr": null, "total_efficiency_1e-9_per_cm_per_sr": null, "lines": [{"frequency_cm-1": 78, "symmetry": "E2g", "kinetic_energy_and_motion": "La 69%, Ge 31%"}, {"frequency_cm-1": 133, "symmetry": "E1g", "kinetic_energy_and_motion": "Ge 100%"}, {"frequency_cm-1": 164, "symmetry": "E2g", "kinetic_energy_and_motion": "Ge 78%, La 22%"}, {"frequency_cm-1": 205, "symmetry": "E2g", "kinetic_energy_and_motion": "Ge 91%; stretches Ge–Ge"}, {"frequency_cm-1": 256, "symmetry": "A1g", "kinetic_energy_and_motion": "Ge 100%; stretches Ge–Ge"}], "optical_modes_by_where_symmetry_allows_them": {"Raman": "A1g + E1g + 3E2g", "infrared": "2A2u + 3E1u", "neither Raman nor infrared": "A2g + 2B1g + B1u + 2B2u + 2E2u"}}, "structure": {"cell": {"a": 6.298, "c": 5.945}, "sites": [["La", "2c", "1/3", "2/3", 0.25], ["Ti", "2a", 0, 0, 0], ["Ge", "6h", 0.8024, 0.6048, 0.25]], "relaxed_in": "r²SCAN", "starting_structure": "a calculated one from the Materials Project"}, "ground_state": {"method": "r²SCAN", "program": "dft", "energy_above_hull_meV_per_atom": 0, "magnetic_order": "none"}, "notes_on_the_results": {"notes": ["In r²SCAN the crystal has no gap, so any laser would be in resonance.", "A separate calculation of its harmonic spectrum, by frozen waves, found no imaginary mode at its own wavevectors."]}, "run_times": {"this_property": ["r²SCAN DFPT Γ-point phonons with their ground state (10 atoms, 576 k-points): 13 min on 16 vCPUs (AMD EPYC)."]}}